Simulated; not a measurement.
{"formula": "BaGe2F6", "space_group": "C2/c", "property": "Seebeck coefficient against doping and temperature", "of": {"carriers": "holes"}, "method": {"name": "Boltzmann equation at a constant relaxation time, on HSE06's bands with spin–orbit coupling, as our own script fitted them to its levels and r²SCAN's", "program": "The DFT code and BoltzTraP2 26.3.1", "known_error": "In our only tests with gaps over 1 eV in r²SCAN, on three oxides and TiCoSb, whose gaps reach 2.2 eV, it fell short of all 14 measured coefficients, typically by a third."}, "notes": ["BoltzTraP2 interpolated the bands from 250 k-points that symmetry leaves distinct, and misses further points near the edges by about 1 meV.", "Each mass is that of one parabolic band with as many holes and the same conductivity or Seebeck coefficient.", "The values without an axis are for grains of all orientations side by side. In so low a symmetry the axes are the conductivity's principal ones, which are found anew at each doping and temperature.", "While one sign of carrier conducts, the coefficient depends on how the relaxation time changes with energy, and not on its length. The second set of values has scattering in proportion to the density of states, which in doped crystals missed measurements by more, nearly always falling short, and sometimes had the wrong sign.", "The highest power factor is sought among the dopings of 10¹⁷ to 10²¹ per cm³ that give the coefficient the carriers' own sign, and leave the Fermi level within 0.5 eV of the gap.", "Doping only moves the Fermi level in the static crystal's bands, which is crude at 10²¹ per cm³. Phonon drag and polarons are left out, and whether the crystal can be so doped or so heated isn't calculated.", "The remaining notes are on the crystal's structure and ground state.", "The gap of a halide in r²SCAN is typically 25 to 35% too narrow, by our tests."], "values": {"net_doping_per_cm3": [1e+18, 1e+19, 1e+20, 1e+21], "seebeck_coefficient_microvolt_per_K": {"300 K": [613, 415, 223, 67], "600 K": [699, 500, 304, 122], "900 K": [744, 546, 348, 157]}, "seebeck_coefficient_with_scattering_by_density_of_states_microvolt_per_K": {"300 K": [555, 357, 167, 11], "600 K": [640, 442, 245, 66], "900 K": [694, 496, 298, 113]}, "seebeck_coefficient_by_axis_microvolt_per_K": {"best conducting": {"300 K": [612, 415, 222, 65], "600 K": [699, 500, 304, 124], "900 K": [746, 548, 351, 160]}, "second": {"300 K": [615, 417, 225, 69], "600 K": [695, 497, 300, 111], "900 K": [734, 535, 337, 142]}, "third": {"300 K": [613, 415, 223, 75], "600 K": [710, 512, 316, 139], "900 K": [763, 565, 368, 181]}}, "conductivity_over_relaxation_time_1e18_per_ohm_m_s": {"300 K": [0.012, 0.12, 1.2, 8.3], "600 K": [0.0084, 0.084, 0.82, 6.2], "900 K": [0.006, 0.06, 0.59, 4.9]}, "conductivity_over_relaxation_time_by_axis_1e18_per_ohm_m_s": {"best conducting": {"300 K": [0.022, 0.22, 2.1, 15], "600 K": [0.015, 0.15, 1.5, 11], "900 K": [0.011, 0.11, 1.1, 8.9]}, "second": {"300 K": [0.011, 0.11, 1.1, 7.8], "600 K": [0.0076, 0.076, 0.74, 5.6], "900 K": [0.0053, 0.053, 0.51, 4.1]}, "third": {"300 K": [0.0034, 0.034, 0.33, 2.3], "600 K": [0.0024, 0.024, 0.24, 1.9], "900 K": [0.0019, 0.019, 0.19, 1.6]}}, "fermi_level_below_the_valence_band_top_eV": {"300 K": [-0.12, -0.06, 0.0, 0.11], "600 K": [-0.31, -0.19, -0.07, 0.08], "900 K": [-0.52, -0.34, -0.16, 0.04]}, "conductivity_mass_in_electron_masses": {"300 K": [2.3, 2.3, 2.4, 3.4], "600 K": [3.3, 3.4, 3.5, 4.5], "900 K": [4.7, 4.7, 4.8, 5.8]}, "seebeck_mass_in_electron_masses": {"300 K": [2.5, 2.5, 2.5, 2.3], "600 K": [2.5, 2.5, 2.4, 2.3], "900 K": [2.3, 2.3, 2.3, 2.2]}, "highest_power_factor_over_relaxation_time_1e10_W_per_m_K2_s": {"300 K": 6.5, "600 K": 11, "900 K": 13}, "doping_at_that_power_factor_per_cm3": {"300 K": 2e+20, "600 K": 4e+20, "900 K": 7e+20}, "seebeck_coefficient_at_that_power_factor_microvolt_per_K": {"300 K": 158, "600 K": 182, "900 K": 188}, "gap_of_these_bands_eV": 5.74}, "structure": {"cell": {"a": 11.579, "b": 8.097, "c": 8.505, "beta": 126.75}, "sites": [["Ba", "4e", 0, 0.1492, 0.25], ["Ge", "8f", 0.1665, 0.3982, 0.7481], ["F", "8f", 0.1075, 0.3884, 0.1582], ["F", "8f", 0.141, 0.031, 0.0837], ["F", "8f", 0.1976, 0.3661, 0.5592]], "relaxed_in": "r²SCAN", "starting_structure": "a calculated one from the Alexandria database"}, "ground_state": {"method": "r²SCAN", "program": "dft", "energy_above_hull_meV_per_atom": 60, "magnetic_order": "none"}, "notes_on_the_results": {"notes": ["The bands are r²SCAN's, corrected by a fit to HSE06's own levels at 37 k-points. Near the edges the fit misses a point that is left out of it by about 3 meV, on average.", "The bands have a gap of 5.74 eV, against a gap of 4.99 eV in r²SCAN with spin–orbit coupling.", "Within 0.3 eV of their top, the valence bands have maxima at Γ (one valley) and at the zone-boundary point k = (0, 0, 0.5) (one valley, 0.21 eV lower). Here k is in the reciprocal axes of the conventional cell. Valleys with a barrier of under 15 meV between them count as one."]}, "run_times": {"this_property": ["r²SCAN+SOC single point with band energies, 8 runs (18 atoms, 32 k-points): from 14 s (bands at 19 k-points) to 1.9 min (bands at 72 k-points) on 16 vCPUs, summing to 6.4 min.", "Gaussian-process model of a hybrid's correction to the bands, 3 runs: 1 s each on 4 vCPUs (AMD EPYC), summing to 3 s.", "HSE06+SOC single point with band energies, 3 runs (18 atoms, 16 k-points, light settings): from 1.8 min to 2.2 min (both of those: bands at 9 k-points) on 32 vCPUs (Intel Xeon), summing to 5.8 min.", "BoltzTraP2, band interpolation and Boltzmann transport (18 atoms, 10 bands, 250 irreducible k-points): 5 s on 4 vCPUs (AMD EPYC).", "BoltzTraP2, band interpolation and search for valleys (18 atoms, 10 bands, 250 irreducible k-points): 3 s on 4 vCPUs (AMD EPYC).", "Together these used 4.8 vCPU-hours."]}}